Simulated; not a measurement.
{"title": "Br₂ breaking the Si–Si dimer bond of (*Si)₂(*SiI)SiI, on Si(100)-(2×1), with one I on each dimer atom", "sort": "cleavage of a dimer bond", "process": "chemical etching, by neutral molecules or atoms in a vacuum, with no ions, light or solvent", "equation": "(*Si)₂(*SiI)SiI + Br₂(g) → (*Si)₂SiIBr + *SiIBr", "notation": "A star marks an atom that is bound to the rest of the solid, a dot a dangling bond, and (g) one molecule or atom in the gas.", "surface": "Si(100)-(2×1), with one I on each dimer atom. It was made from the H-ended face, with I in place of each H.", "molecules": ["Br₂, bromine"], "series": [{"series": "A molecule breaks one of a surface atom's bonds (the proton's relay: none; the surface: Si(100)-(2×1), with one I on each dimer atom; the site: 1; the bond: to *SiI (a dimer bond); the atom's end groups: I; the atom's bonds to the solid: 3)", "what_changes": "the etchant", "here": "Br₂"}, {"series": "A molecule breaks one of a surface atom's bonds (the etchant: Br₂; the proton's relay: none; the atom's end groups: I; the atom's bonds to the solid: 3; the kind of bond: one to the solid)", "what_changes": "the surface and its site", "here": "Si(100)-(2×1), with one I on each dimer atom; site 1; (*Si)₂(*SiI)SiI; bond to *SiI (a dimer bond)"}], "method": {"slab": "The slab was cut from the bulk crystal, with 7 atomic layers and an H-capped back. The lowest 2 layers and their H are held. For this record DFT relaxed all but the 32 held atoms of the slab's 80 (Si₅₆H₁₆I₈), in a periodic cell of 10.87 by 10.87 Å at 90° (1.18 nm²) that is 30 Å high. The cell's sides and the held atoms' places were set beforehand, with our DFT code, another plane-wave PAW code.", "dft": "Plane-wave PAW DFT in VASP 6.6.1, with a cutoff of 500 eV, a 2×2 mesh of k-points shifted from Γ by 0.5 and 0.5 of a step, Gaussian smearing of 0.01 eV and a dipole correction. Each gas is one molecule in a box, at the same cutoff. The PAW datasets are VASP's Br_GW, H_GW, I and Si, whose projectors are applied in real space on slabs. Structures were converged on r²SCAN+rVV10's own forces, to 0.03 eV/Å unless a doubt says otherwise, by our optimiser, in which a learned potential only chooses the next point. A few later relaxations took BFGS steps instead. Each energy is then a single point from a fresh start, with its total moment held at a whole number. Where a closed shell on a slab had orbitals that polarise easily, or a narrow gap, a start with opposed moments was tried too, and a triplet if that won, if the gap was narrow or, in r²SCAN+rVV10, if one atom had filled and empty levels close together. A molecule with a small gap was tried at other total moments. Other methods began from r²SCAN+rVV10's moments, and on a slab kept an open shell's total. The lowest state is given, and that search can miss a lower one. The values in HSE06-D3(BJ), rev-vdW-DF2 and RPBE are such single points on r²SCAN+rVV10's structures, and not those methods' own minima or saddles. RPBE has no dispersion term, so can put a state that dispersion binds, as it does a large adsorbed molecule, far too high. Short launches in RPBE start each run, seed its spins, and print the charges of r²SCAN+rVV10's orbitals, which they then hold still. Their energies and forces, of which VASP can warn, aren't used. HSE06's exact exchange is on VASP's coarser grid (PRECFOCK = Fast), which by an estimate puts about 1% of such cases off by 0.02 to 0.05 eV, or over 10% of a small value.", "search": "Paths were searched with the potential PET-MAD (PET-MAD-S 1.6, learned from r²SCAN without spin), with D3(BJ) added. From 1 choice of reacting atoms it relaxed 100 poses with the bonds half made, tried to climb from 6 of them to saddles, and drove the bonds from 26 other starts, and found 5 paths, repeats included. 3 of the lowest paths were then tried in DFT. The record gives one that runs downhill from the gas if there is one, and otherwise the lowest, preferring those without side reactions. Each saddle has a negative curvature in DFT, and was followed down on both sides. A lower path, or another reaction altogether, may exist. Any barrier between the gas and the path's start wasn't searched for in DFT. Beside those counts, a second search from 26 new starts, with another learned potential, offered DFT two further paths. The path that is given came from it. Paths that begin after some other reaction were refused. That was so for 5 of the first search's tries, so another reaction may come first. The lowest product was also sought by a second search, from new starts. Products with no other broken bond were also sought from every side of the bond. A further try sought open lines along which to lead the etchant to the bond, but none looked promising in PET-MAD, so DFT followed none.", "zero_point_terms": "They are harmonic, from the vibrations of 10 atoms at and around the reacting bonds, with all the others held. DFT's are from central differences of 0.03 Å, which soften the turning of an X–H, so that a free H₂'s or HF's reads up to about 200i cm⁻¹. "}, "known_errors": ["Where 17 saddles from the same search were set against experiments, mostly for small molecules on silicon and metals, r²SCAN+rVV10's energy from the gas was off by 0.38 eV on average (70% of their mean size), and too low in 16. Against seven measured activation energies of eliminations from silanes, halodisilanes and germanes in the gas, r²SCAN+rVV10 with zero-point terms was off by 0.18 eV on average (8%), and missed our mark on the changes between like reactions (0.28 eV off, or about 100% of their mean size). On those molecules ωB97M-V (7%) and CCSD(T) (5%) met our marks. The highest step of one atom's removal didn't predict the measured activation energies of eight whole etches of Si and SiO₂, and missed our mark. Three of those, all by halogens or their atoms, had a stage for which no path to a stable product was found, and the other five were off by 0.8 eV on average (about 80%). These checks, and any counts of repeated searches, are from calculations in our DFT code, another code. The quickest 26 of 28 steps that were searched afresh in both codes had the same sort of outcome, though in one a search found only a part of the path. Their r²SCAN+rVV10 barriers and other energies differed by a mean 0.018 eV (under 2%), and by at most 0.05 eV but for two reaction energies (0.13 and 0.28 eV), whose searches probably found different products. The other 2 weren't compared.", "In a random 44 steps with a whole barrier, a harder search from another seed moved that by a mean 0.04 eV (3%), and lowered no highest saddle by over 0.05 eV, but in two it found only a barrier 0.3 or 0.5 eV (5 or 48%) higher. Of eight with a partial or stray path, it lowered one by 1.05 eV (75% of those barriers' mean). Of 11 with no barrier, it gave a saddle in one. ", "Energies are electronic ones, extrapolated to no smearing, with no zero-point, thermal or entropy terms and no spin–orbit coupling. They hold for this slab and coverage, and the slab's size wasn't varied for this case."], "doubts": ["In this step both of the molecule's halves form new bonds. A step in which one atom is taken and the rest escapes as a radical wasn't searched, and may be easier.", "This face is ideally flat, whereas an etched wafer is rougher.", "Some of these results are doubtful; see the notes after them."], "reacting_bonds": {"mechanism_searched": "The reacting Si atom gains Br, and the Si atom from which it parts gains Br.", "site_and_mechanism": "directly", "bonds_to_form": ["Si49–Br81", "Si52–Br82"], "bonds_to_break": ["Br81–Br82", "Si49–Si52"]}, "outcome": "Three saddles were found on the path. The etchant first binds elsewhere (I80–Br81), so the path includes its moves there and back.", "values": [{"quantity": "barrier, on a path where the etchant first binds elsewhere", "definition": "The energy of saddle 1 less that of the path's start. It's the path's largest rise from a minimum to a later saddle. Each method takes its own largest such value, among the sound states that it calculated, so in HSE06-D3(BJ) it's from the path's start to saddle 2; and in rev-vdW-DF2 and RPBE it's from the path's start to saddle 3.", "eV": {"r²SCAN+rVV10": 1.99, "HSE06-D3(BJ)": 1.95, "rev-vdW-DF2": 1.62, "RPBE": 2.87}, "agreement": "The slab's 3 methods with dispersion span 0.37 eV, or 19% of r²SCAN+rVV10's value.", "zero_point_term_to_add_eV": {"r²SCAN+rVV10": 0.0}}, {"quantity": "saddle's energy from the gas, on a path where the etchant first binds elsewhere", "definition": "The energy of saddle 1 less that of the reactants apart. It's negative where the saddle lies below the gas's level. Each method takes its own largest such value, among the sound states that it calculated, so in HSE06-D3(BJ) it's from the reactants apart to saddle 2; and in rev-vdW-DF2 and RPBE it's from the reactants apart to saddle 3.", "eV": {"r²SCAN+rVV10": 1.68, "HSE06-D3(BJ)": 1.6, "rev-vdW-DF2": 1.26, "RPBE": 2.9}, "agreement": "The slab's 3 methods with dispersion agree on the sign, and span 0.42 eV, or 25% of r²SCAN+rVV10's value. RPBE, without dispersion, has the same sign as r²SCAN+rVV10.", "zero_point_term_to_add_eV": {"r²SCAN+rVV10": 0.01}}, {"quantity": "reverse barrier, on a path where the etchant first binds elsewhere", "definition": "The energy of saddle 1 less that of intermediate 3. It's the largest such rise on the way back from the path's end. Each method takes its own largest such value, among the sound states that it calculated, so in HSE06-D3(BJ) and rev-vdW-DF2 it's from intermediate 3 to saddle 2.", "eV": {"r²SCAN+rVV10": 0.87, "HSE06-D3(BJ)": 0.95, "rev-vdW-DF2": 0.68, "RPBE": 0.87}, "agreement": "The slab's 3 methods with dispersion span 0.27 eV, or 31% of r²SCAN+rVV10's value.", "zero_point_term_to_add_eV": {"r²SCAN+rVV10": -0.02}}, {"quantity": "largest rise, on a path where the etchant first binds elsewhere", "definition": "Each method's own largest rise from one state to a later one, between the reactants and the products, among the states that it calculated. In r²SCAN+rVV10 it's from the path's start to saddle 1.", "eV": {"r²SCAN+rVV10": 1.99, "HSE06-D3(BJ)": 1.95, "rev-vdW-DF2": 1.62, "RPBE": 2.91}, "agreement": "The slab's 3 methods with dispersion span 0.37 eV, or 19% of r²SCAN+rVV10's value.", "zero_point_term_to_add_eV": {"r²SCAN+rVV10": 0.0}}, {"quantity": "adsorption energy", "definition": "The energy of the path's start less that of the reactants apart. It's negative where the gas binds, before it reacts. Only places near the reacting sites were searched.", "eV": {"r²SCAN+rVV10": -0.31, "HSE06-D3(BJ)": -0.35, "rev-vdW-DF2": -0.36, "RPBE": 0.03}, "agreement": "The slab's 3 methods with dispersion agree on the sign, and span 0.05 eV, or 16% of r²SCAN+rVV10's value.", "zero_point_term_to_add_eV": {"r²SCAN+rVV10": 0.01}}, {"quantity": "reaction energy", "definition": "The energy of the path's end less that of the reactants apart. It's negative where the step releases energy. The product is the minimum in which this path ends, and may not be the lowest.", "eV": {"r²SCAN+rVV10": 1.57, "HSE06-D3(BJ)": 1.07, "rev-vdW-DF2": 1.18, "RPBE": 2.91}, "agreement": "The slab's 3 methods with dispersion agree on the sign, and span 0.50 eV, or 32% of r²SCAN+rVV10's value. RPBE, without dispersion, has the same sign as r²SCAN+rVV10.", "zero_point_term_to_add_eV": {"r²SCAN+rVV10": 0.03}}, {"quantity": "reaction energy to the lowest product found", "definition": "The same equation's energy, to the lowest product found, which was built from another halogen's product of this step, and relaxed by DFT. No path to that product was calculated. This case's series take this value. Its route or site: directly. In it Si49 is bonded to Br81, Si41, Si48 and I73; Si52 is bonded to Si43, Br82, Si44, Br81 and I76; Br81 is bonded to Si49, Si52 and I76; Br82 is bonded to Si52 and Si42. In the lowest product Br81 bridges Si49 and Si52, which the equation doesn't show.", "eV": {"r²SCAN+rVV10": 1.09, "HSE06-D3(BJ)": 0.72, "rev-vdW-DF2": 0.76, "RPBE": 2.42}, "agreement": "The slab's 3 methods with dispersion agree on the sign, and span 0.37 eV, or 34% of r²SCAN+rVV10's value. RPBE, without dispersion, has the same sign as r²SCAN+rVV10."}], "notes": ["Where two minima follow each other on the path, the saddle between them wasn't located. They can differ in conformation or in bonding.", "HSE06-D3(BJ)'s values, and any that build on them, are less sure for saddle 2, where r²SCAN+rVV10's gap is under 0.3 eV, since exact exchange on so few k-points can open a false gap."], "states": {"about": "All of these are r²SCAN+rVV10's, unless a key names another method. An atom's number is its place in the cell, and a bonded neighbour is any atom within about 1.3 times the sum of the covalent radii, which at a saddle can be a mere contact. Energies count from the surface before the step, with any arriving gas far away. An imaginary wavenumber is from DFT's curvature along a direction that the optimiser's model gave, so its size is roughly a lower limit. An atom's moment is that within its Voronoi cell. A slab's gap and edges are those of the whole thin slab at its k-points, surface states and underside included, so they aren't the material's own. Those points omit Γ, so they can overstate even the slab's gap, and serve only to compare states. Where a molecule has no bound empty level, its LUMO is a state of its box. The dipole is the whole cell's, and is positive where its positive end is on top. Bader's charges are left out where their basins were doubtful, and on a slab with covalent bonds between like atoms, where their signs can mislead. Hirshfeld's are on another scale, and are usually several times smaller. ", "in_order": [{"state": "the surface before the step", "is": "a minimum", "lengths_Å": {"Si49–Si52": 2.41}, "bonded_neighbours_Å": {"Si49": "Si48 2.33, Si41 2.33, Si52 2.41, I73 2.45", "Si52": "Si44 2.38, Si43 2.38, Si49 2.41, I76 2.46"}, "hirshfeld_charges_e": {"Si49": 0.04, "Si52": 0.06}, "gap_eV": {"r²SCAN+rVV10": 1.4, "HSE06-D3(BJ)": 1.85}, "band_edges_from_the_vacuum_eV": {"r²SCAN+rVV10": {"highest_filled": -5.53, "lowest_empty": -4.13}, "HSE06-D3(BJ)": {"highest_filled": -5.86, "lowest_empty": -4.02}}, "dipole_e_Å": -0.28}, {"state": "the arriving gas", "is": "a molecule of Br₂", "lengths_Å": {"Br81–Br82": 2.29}, "bonded_neighbours_Å": {"Br81": "Br82 2.29", "Br82": "Br81 2.29"}, "hirshfeld_charges_e": {"Br81": 0.0, "Br82": 0.0}, "homo_lumo_gap_eV": {"r²SCAN+rVV10": 2.64, "HSE06-D3(BJ)": 3.7}}, {"state": "the path's start", "is": "a minimum", "energy_eV": -0.31, "lengths_Å": {"Si49–Br81": 5.59, "Si52–Br82": 6.72, "Br81–Br82": 2.35, "Si49–Si52": 2.41}, "bonded_neighbours_Å": {"Si49": "Si48 2.33, Si41 2.33, Si52 2.41, I73 2.44", "Si52": "Si44 2.37, Si43 2.38, Si49 2.41, I76 2.45", "Br81": "Br82 2.35, I80 3.11", "Br82": "Br81 2.35"}, "hirshfeld_charges_e": {"Si49": 0.04, "Si52": 0.05, "Br81": -0.05, "Br82": -0.08}, "gap_eV": {"r²SCAN+rVV10": 1.38, "HSE06-D3(BJ)": 1.83}, "dipole_e_Å": -0.6, "other_bonds_since_the_reactants": "I80–Br81 formed"}, {"state": "saddle 1", "is": "a saddle", "energy_eV": 1.68, "lengths_Å": {"Si49–Br81": 3.37, "Si52–Br82": 3.49, "Br81–Br82": 2.88, "Si49–Si52": 2.44}, "angles_deg": {"Br82–Br81–Si49": 51, "Si52–Si49–Br81": 87, "Br81–Br82–Si52": 78, "Si49–Si52–Br82": 51}, "bonded_neighbours_Å": {"Si49": "Si41 2.34, Si48 2.40, Si52 2.44, I73 2.54, Br82 2.74", "Si52": "Si43 2.35, Si44 2.38, Si49 2.44, I76 2.44", "Br81": "I80 2.63, Br82 2.88", "Br82": "Si49 2.74, Br81 2.88"}, "hirshfeld_charges_e": {"Si49": 0.04, "Si52": 0.05, "Br81": -0.08, "Br82": -0.18}, "gap_eV": {"r²SCAN+rVV10": 1.25, "HSE06-D3(BJ)": 1.69}, "dipole_e_Å": -0.3, "other_bonds_since_the_reactants": "I79–I80 and I80–Br81 formed"}, {"state": "intermediate 1", "is": "a minimum", "energy_eV": 1.48, "lengths_Å": {"Si49–Br81": 4.15, "Si52–Br82": 3.38, "Br81–Br82": 3.75, "Si49–Si52": 2.46}, "other_bonds_since_the_reactants": "Si49–Br82, I79–I80 and I80–Br81 formed"}, {"state": "intermediate 2", "is": "a minimum", "energy_eV": 1.05, "lengths_Å": {"Si49–Br81": 5.46, "Si52–Br82": 3.35, "Br81–Br82": 4.05, "Si49–Si52": 2.39}, "other_bonds_since_the_reactants": "Si41–I73, Si49–Br82, I73–I78, I78–I79 and I78–Br81 formed"}, {"state": "saddle 2", "is": "a saddle", "energy_eV": 1.64, "lengths_Å": {"Si49–Br81": 5.88, "Si52–Br82": 2.57, "Br81–Br82": 5.18, "Si49–Si52": 2.76}, "angles_deg": {"Br82–Br81–Si49": 23, "Si52–Si49–Br81": 119, "Br81–Br82–Si52": 158, "Si49–Si52–Br82": 52}, "bonded_neighbours_Å": {"Si49": "Br82 2.34, Si48 2.34, Si41 2.35, Si52 2.76, I73 2.51", "Si52": "Si43 2.32, Si44 2.34, Si49 2.76, I76 2.46, Br82 2.57", "Br81": "I78 2.95", "Br82": "Si49 2.34, Si52 2.57"}, "hirshfeld_charges_e": {"Si49": 0.07, "Si52": 0.07, "Br81": -0.36, "Br82": 0.06}, "moments_muB": {"cell": 0.0, "I78": 0.18, "Si52": -0.12, "Br81": 0.12}, "gap_eV": {"r²SCAN+rVV10": 0.29, "HSE06-D3(BJ)": 0.44}, "dipole_e_Å": -0.9, "other_bonds_since_the_reactants": "I73–I78 and I78–Br81 formed"}, {"state": "intermediate 3", "is": "a minimum", "energy_eV": 0.8, "lengths_Å": {"Si49–Br81": 5.4, "Si52–Br82": 2.35, "Br81–Br82": 5.27, "Si49–Si52": 3.75}, "bonded_neighbours_Å": {"Si49": "Si41 2.30, Si48 2.36, Br82 2.37, I73 2.41", "Si52": "Si43 2.30, Si44 2.35, Br82 2.35, I76 2.41", "Br81": "I80 2.95", "Br82": "Si52 2.35, Si49 2.37"}, "hirshfeld_charges_e": {"Si49": 0.11, "Si52": 0.11, "Br81": -0.4, "Br82": 0.12}, "gap_eV": {"r²SCAN+rVV10": 0.9, "HSE06-D3(BJ)": 1.31}, "dipole_e_Å": -1.05, "other_bonds_since_the_reactants": "Si49–Br82 and I80–Br81 formed"}, {"state": "intermediate 4", "is": "a minimum", "energy_eV": 0.85, "lengths_Å": {"Si49–Br81": 4.25, "Si52–Br82": 2.37, "Br81–Br82": 3.0, "Si49–Si52": 3.53}, "other_bonds_since_the_reactants": "Si49–Br82 formed"}, {"state": "saddle 3", "is": "a saddle", "energy_eV": 1.66, "lengths_Å": {"Si49–Br81": 2.92, "Si52–Br82": 2.32, "Br81–Br82": 2.96, "Si49–Si52": 3.92}, "angles_deg": {"Br82–Br81–Si49": 48, "Si52–Si49–Br81": 100, "Br81–Br82–Si52": 176, "Si49–Si52–Br82": 34}, "bonded_neighbours_Å": {"Si49": "Si41 2.38, Si48 2.47, Br82 2.40, I73 2.53", "Si52": "Si43 2.29, Si44 2.32, Br82 2.32, I76 2.42", "Br81": "none", "Br82": "Si52 2.32, Si49 2.40"}, "hirshfeld_charges_e": {"Si49": 0.12, "Si52": 0.09, "Br81": -0.32, "Br82": 0.1}, "gap_eV": {"r²SCAN+rVV10": 1.07, "HSE06-D3(BJ)": 1.56}, "dipole_e_Å": -0.51, "other_bonds_since_the_reactants": "Si41–I73 and Si46–I73 formed"}, {"state": "the path's end", "is": "a minimum", "energy_eV": 1.57, "lengths_Å": {"Si49–Br81": 2.42, "Si52–Br82": 2.26, "Br81–Br82": 2.91, "Si49–Si52": 4.14}, "bonded_neighbours_Å": {"Si49": "Si41 2.39, Si48 2.51, Br81 2.42, Br82 2.52, I73 2.61", "Si52": "Br82 2.26, Si43 2.28, Si44 2.31, I76 2.42", "Br81": "Si49 2.42", "Br82": "Si52 2.26, Si49 2.52"}, "hirshfeld_charges_e": {"Si49": 0.12, "Si52": 0.09, "Br81": -0.14, "Br82": 0.05}, "gap_eV": {"r²SCAN+rVV10": 1.28, "HSE06-D3(BJ)": 1.74}, "dipole_e_Å": -0.27, "other_bonds_since_the_reactants": "Si41–I73, Si46–I73 and Si49–Br82 formed"}]}, "structures": {"about": "Positions in Å of the reacting groups and the atoms that hold them, with the vacuum along +z. The minima and saddles are r²SCAN+rVV10's. The slab is periodic in its plane, so two bonded atoms may be printed a cell apart.", "the path's start": "Si41 4.17 6.75 13.73; Si43 4.05 1.46 13.72; Si44 6.70 4.12 13.71; Si48 1.41 3.99 13.72; Si49 3.17 4.98 14.87; Si52 4.89 3.29 14.99; I73 2.23 5.77 16.98; I76 5.14 3.11 17.42; I78 -0.34 8.52 17.43; I80 0.15 2.25 17.43; Br81 2.22 2.42 19.74; Br82 3.71 2.49 21.55", "saddle 1": "Si41 4.18 6.74 13.78; Si43 4.01 1.43 13.70; Si44 6.70 4.14 13.76; Si48 1.52 4.05 13.74; Si49 3.26 5.03 15.09; Si52 4.87 3.21 14.98; I73 1.41 6.43 16.13; I76 5.24 2.18 17.15; I78 -0.77 8.50 17.49; I80 0.03 2.37 17.42; Br81 2.23 3.69 18.00; Br82 4.39 5.54 17.53", "saddle 2": "Si41 4.25 6.74 13.66; Si43 3.89 1.40 13.63; Si44 6.75 4.21 13.62; Si48 1.40 3.93 13.62; Si49 3.13 5.01 14.78; Si52 5.07 3.05 14.76; I73 1.93 6.80 16.07; I76 6.20 1.49 16.28; I78 -0.54 7.82 17.55; I80 0.18 3.35 17.14; Br81 -0.10 5.79 19.63; Br82 3.87 4.07 16.79", "saddle 3": "Si41 4.19 6.69 13.78; Si43 3.93 1.37 13.61; Si44 6.79 4.13 13.59; Si48 1.39 4.17 13.83; Si49 2.71 5.65 15.32; Si52 5.33 2.77 14.77; I73 2.69 8.01 16.20; I76 6.33 1.32 16.42; I78 -0.57 7.32 17.02; I80 0.00 3.09 17.14; Br81 2.32 5.40 18.20; Br82 4.08 3.95 16.33", "the path's end": "Si41 4.19 6.71 13.83; Si43 3.93 1.33 13.58; Si44 6.81 4.12 13.57; Si48 1.41 4.23 13.87; Si49 2.70 5.72 15.41; Si52 5.40 2.67 14.69; I73 2.67 8.23 16.13; I76 6.45 1.27 16.37; I78 -0.58 7.27 16.95; I80 -0.17 3.09 17.11; Br81 2.37 5.45 17.79; Br82 4.14 3.79 16.18"}, "notes_on_the_results": {"doubts": ["The layer is crowded, with a I of the reacting atom 3.76 Å from another atom's, and the energies include that strain or its relief.", "In the path's end Br82 bridges Si49 and Si52, which the equation doesn't show.", "The single point of saddle 2 has a force of 0.14 eV/Å, where the run that made its structure had 0.03. That run had no spin, and the single point has moments."]}, "run_times": ["r²SCAN+rVV10 relaxation in VASP, with the learned potential PET-MAD choosing the steps (80 atoms): 516 s on 16 vCPUs (AMD EPYC).", "r²SCAN+rVV10 single point in VASP, after a rough start in RPBE, 18 runs (80 to 82 atoms): 490 to 2,740 s each on 32 vCPUs (AMD EPYC, Intel Xeon).", "search for the step's paths with the learned potential PET-MAD and D3(BJ) (82 atoms): 3,465 s on 16 vCPUs (AMD EPYC).", "starts for a second search with the learned potential PET-MAD and D3(BJ) (82 atoms): 285 s on 8 vCPUs (Intel Xeon).", "searches for saddles and their ends with a learned potential, and not DFT (82 atoms): 120 s on one shared H100.", "single points on a second search's paths with the learned potential PET-MAD and D3(BJ) (82 atoms): 76 s on 4 vCPUs (AMD EPYC).", "r²SCAN+rVV10 relaxation in VASP, with the learned potential PET-MAD choosing the steps, 7 runs (80 to 82 atoms): 312 to 817 s each on 32 vCPUs (AMD EPYC, Intel Xeon).", "r²SCAN+rVV10 relaxation of a molecule in VASP, with the learned potential PET-MAD choosing the steps (2 atoms): 223 s on 8 vCPUs (AMD EPYC).", "r²SCAN+rVV10 single point of a molecule in VASP, after a rough start in RPBE (2 atoms): 199 s on 8 vCPUs (AMD EPYC).", "r²SCAN+rVV10 search for saddles and their ends in VASP, with the learned potential PET-MAD choosing the steps, 2 runs (82 atoms): 12,126 to 87,309 s each on 32 vCPUs (AMD EPYC).", "search for the lowest product with the learned potential PET-MAD and D3(BJ) (82 atoms): 166 s on 16 vCPUs (AMD EPYC).", "first guesses at the step's saddles with the learned potential PET-MAD and D3(BJ) (82 atoms): 289 s on 16 vCPUs (AMD EPYC).", "relaxations with a learned potential, and not DFT (82 atoms): 21 s on one shared H100.", "checks of the proposed structures with the learned potential PET-MAD and D3(BJ) (82 atoms): 15 s on 8 vCPUs (AMD EPYC).", "r²SCAN+rVV10 relaxation in VASP, by BFGS steps (82 atoms): 1,251 s on 32 vCPUs (AMD EPYC).", "rev-vdW-DF2 single point in VASP, after a rough start in RPBE, 7 runs (80 to 82 atoms): 333 to 854 s each on 16 vCPUs (AMD EPYC, Intel Xeon).", "RPBE single point in VASP, after a rough start in RPBE, 7 runs (80 to 82 atoms): 300 to 624 s each on 16 vCPUs (AMD EPYC, Intel Xeon).", "HSE06-D3(BJ) single point in VASP, after a rough start in RPBE, 8 runs (80 to 82 atoms): 715 to 14,658 s each on 32 vCPUs (Intel Xeon).", "rev-vdW-DF2 single point of a molecule in VASP, after a rough start in RPBE (2 atoms): 129 s on 8 vCPUs (Intel Xeon).", "RPBE single point of a molecule in VASP, after a rough start in RPBE (2 atoms): 41 s on 8 vCPUs (AMD EPYC).", "HSE06-D3(BJ) single point of a molecule in VASP, after a rough start in RPBE (2 atoms): 54 s on 8 vCPUs (Intel Xeon).", "rev-vdW-DF2 single point in VASP, after a rough start in RPBE (82 atoms): 1,223 s on 32 vCPUs (Intel Xeon).", "RPBE single point in VASP, after a rough start in RPBE (82 atoms): 937 s on 32 vCPUs (AMD EPYC).", "r²SCAN+rVV10 force constants by finite differences in VASP, 7 runs (80 to 82 atoms): 3,182 to 26,672 s each on 32 vCPUs (AMD EPYC, Intel Xeon).", "r²SCAN+rVV10 force constants by finite differences in VASP (2 atoms): 281 s on 8 vCPUs (AMD EPYC).", "search for open lines to the bond with the learned potential PET-MAD and D3(BJ) (82 atoms): 143 s on 16 vCPUs (Intel Xeon).", "search for an intact product with the learned potential PET-MAD and D3(BJ) (82 atoms): 241 s on 16 vCPUs (Intel Xeon)."]}